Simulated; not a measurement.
{"formula": "Mg3Nb2O8", "space_group": "Cmce", "property": "point defect", "of": {"defect": "Ti on Nb's site"}, "method": {"name": "HSE06 supercell at one k-point, with the atoms held where r²SCAN left them after a search in PBEsol, and corrected for its size", "program": "VASP 6.6.1, with our DFT code for the band gap and the permittivities, and pydefect 0.10.1 for the correction", "known_error": "Only two deep acceptors' levels were checked, which were 0.06 and 0.13 eV deeper than measured; it binds localised holes less deeply than our study in r²SCAN, by up to 2 eV in the widest gaps."}, "notes": ["Charges from +3 to −1 were calculated, in a supercell of 78 atoms whose images lie 10.5 Å apart. There, at one mean-value k-point, away from Γ, VASP relaxed 18 defect structures with PBEsol, and then, with r²SCAN, the best at each charge that the defect held. A relaxation stops, often at its first step in the second functional, once it is predicted to gain under 4 meV more in the first or 8 meV in the second, and that gain is counted. One that runs out of steps may have up to 50 meV left. The size correction (after Kumagai and Oba) uses a static permittivity of 8.1 to 9.1 by axis.", "VASP then ran HSE06 on five of the defect's structures and on the perfect cell, with the atoms held. Those are the states that were stable in r²SCAN or might become so, with any other spin that lay lowest in PBEsol but that neither of the two could hold, and the hybrid hasn't tested any other charge. The valence-band top is the perfect cell's highest level, moved by r²SCAN's step from its k-point to the true top, and the gap of 6.1 eV is HSE06's by our DFT code.", "Where Ti has a partly filled d or f shell, its levels are less sure, since its structures and spins come from semilocal functionals, and a hybrid too can misplace such a shell.", "Only the nearest neighbours are listed, so longer bonds may be left out.", "In such a compound of Nb, HSE06's gap may be too wide as well as too narrow, and the levels' depths err with it.", "The remaining notes are on the crystal's structure and ground state.", "In a wide-gap oxide of Ti, V, Nb, Ta, Mo or W, the gap in r²SCAN is typically 0 to 15% below the measured edge of absorption, by our tests."], "caution": "Some of these results are doubtful; see the notes after them.", "values": {"host_band_gap_eV": 6.11, "stable_charges": null, "transition_levels": [{"charges": "+2/0", "above_valence_band_eV": null, "below_conduction_band_eV": null}, {"charges": "0/-1", "above_valence_band_eV": 1.33, "below_conduction_band_eV": 4.78}]}, "structure": {"cell": {"a": 6.124, "b": 11.861, "c": 8.574}, "sites": [["Mg", "4a", 0, 0, 0], ["Mg", "8e", 0.25, 0.1305, 0.25], ["Nb", "8f", 0, 0.1246, 0.6176], ["O", "8f", 0, 0.0012, 0.2423], ["O", "8f", 0, 0.2434, 0.2322], ["O", "16g", 0.2418, 0.1162, 0.4917]], "relaxed_in": "r²SCAN", "starting_structure": "a guess, made by putting other elements into another crystal's structure, and relaxing or resizing it with learned potentials"}, "ground_state": {"method": "r²SCAN", "program": "our DFT code", "energy_above_hull_meV_per_atom": 46, "magnetic_order": "none"}, "notes_on_the_results": {"notes": ["The study in r²SCAN has these doubts. The closed shell at a charge of +1 came out unstable beside a stable open one, from whose structure it wasn't started. So a lower form or spin of it may have been missed, and its energy and levels aren't settled. By this method a hole also traps itself in the perfect crystal, by 0.57 eV, so no more than the rest of its depth binds it to the defect. The hybrid ran only on its structures, so a level beside a charge of +1 isn't settled here either.", "As the Fermi level rises through the gap, the defect's charge seems to go from +2 to 0, then −1. (+2/0) isn't settled, and came out 0.73 eV above the valence-band top and 5.38 eV below the conduction-band bottom. It takes more than one electron at once, but there the charge +1 lies 0.07 eV higher, so near that a negative U isn't shown. (0/−1) lies 1.33 eV above the valence-band top and 4.78 eV below the conduction-band bottom.", "Counting from the valence-band top, the study from r²SCAN's energies, in the same gap, has (+2/0) unsettled at 0.40 eV; (0/−1) at 1.76 eV. That study's energy at a charge of 0 isn't plain r²SCAN's, whose self-interaction tends to spread a carrier. The trapped hole's energy is taken from its orbital, as calculated in the same structure without that carrier. Not all of that study's levels are settled.", "At a charge of −1, it has 4 O at 1.81 to 1.91 Å, where Nb had 4 O at 1.83 to 1.92 Å. At a charge of 0, with one unpaired electron and 70% of the atoms' spin on one O, it has 4 O at 1.78 to 1.95 Å, where Nb had 4 O at 1.83 to 1.92 Å. At a charge of +2, with one unpaired electron and 91% of the atoms' spin on two O, it has 5 O at 1.74 to 2.11 Å, where Nb had 4 O at 1.83 to 1.92 Å, and lies 0.9 Å off the site, and one O atom has moved 1.2 Å towards the defect's site, and two O have formed a bond of 1.35 Å.", "At a charge of +2, HSE06 leaves a force of 1.1 eV/Å, net of any in the perfect cell, on an atom, so that state might gain up to some tenths of an eV by relaxing. With self-interaction taken out, the study in r²SCAN traps a hole 1.76 eV from the valence-band top, at a charge of 0. Methods can differ by half an eV or more on such a carrier, even on one structure."]}, "run_times": {"this_property": ["Our DFT code, r²SCAN single point (26 atoms, 45 k-points): 11 s on 4 vCPUs (Intel Xeon).", "Our DFT code, HSE06 single point with band energies (26 atoms, 3×3×3 k-mesh, bands at 4 k-points): 2.0 min on 16 vCPUs (Intel Xeon).", "Our DFT code, r²SCAN single point with band energies (26 atoms, 90 k-points, bands at 4 k-points): 23 s on 4 vCPUs (Intel Xeon).", "Our DFT code, r²SCAN DFPT Γ-point phonons, permittivity and Born charges with their ground state (26 atoms, 45 k-points, further k-points of its own for the field's response): 55 s on 16 vCPUs (AMD EPYC).", "pydefect, finite-size charge corrections, 30 runs: 2 to 4 s each on 4 vCPUs, summing to 68 s.", "Its runs, timed or not, include those on the perfect crystal, and the semilocal search for the defect's structures."]}}